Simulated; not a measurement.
{"formula": "C12H10BiBr3N2", "space_group": "P-1", "property": "effective masses", "method": {"name": "r²SCAN+rVV10 without spin–orbit coupling or phonons, as the bare bands' conductivity masses, averaged over each edge's carriers at 300 K", "program": "The DFT code and BoltzTraP2 26.3.1"}, "notes": ["A carrier's mass is the harmonic mean over directions.", "The distance to the next band is the least at one k-point, among the states within 0.1 eV of the edge.", "Spin–orbit coupling on its heavy atoms can change the masses markedly.", "Coordinates of k are in the reciprocal axes of the conventional cell."], "caution": "Some of these results are doubtful; see the notes after them.", "values": {"electron_mass_mₑ": 4.7, "electron_masses_by_direction_mₑ": {"at 8° from a": 2.7, "at 19° from the normal to the ac plane": 5.1, "at 12° from the normal to the ab plane": 14}, "electron_density_of_states_mass_mₑ": 4.9, "effective_density_of_conduction_states_at_300_K_per_cm3": 2.7e+20, "conduction_bottom_at": "zone-boundary point k = (0, 0, 0.5)", "distance_to_the_next_conduction_band_eV": 0.1, "hole_mass_mₑ": 3.9, "hole_masses_by_direction_mₑ": {"at 15° from [10−1]": 2.6, "at 19° from [101]": 3.8, "at 12° from b": 9.2}, "hole_density_of_states_mass_mₑ": 3.8, "effective_density_of_valence_states_at_300_K_per_cm3": 1.9e+20, "valence_top_at": "zone-boundary point k = (0.5, 0, 0.5)", "distance_to_the_next_valence_band_eV": 0.07}, "structure": {"cell": {"a": 9.042, "b": 9.17, "c": 10.034, "alpha": 77.6, "beta": 65.06, "gamma": 75.39}, "sites": [["N", "2i", 0.0991, 0.1455, 0.2057], ["N", "2i", 0.2596, 0.227, 0.7429], ["H", "2i", 0.0568, 0.6744, 0.8584], ["H", "2i", 0.0992, 0.5201, 0.1286], ["H", "2i", 0.1686, 0.3913, 0.606], ["H", "2i", 0.2646, 0.98, 0.2729], ["H", "2i", 0.3203, 0.5834, 0.6027], ["H", "2i", 0.3292, 0.5835, 0.1434], ["H", "2i", 0.3654, 0.0767, 0.8777], ["H", "2i", 0.4314, 0.1573, 0.2685], ["H", "2i", 0.472, 0.7476, 0.1162], ["H", "2i", 0.509, 0.338, 0.3131], ["C", "2i", 0.0531, 0.2938, 0.1674], ["C", "2i", 0.14, 0.4011, 0.1606], ["C", "2i", 0.2336, 0.1005, 0.2395], ["C", "2i", 0.2493, 0.3655, 0.6664], ["C", "2i", 0.2793, 0.3564, 0.1979], ["C", "2i", 0.3258, 0.2009, 0.2374], ["C", "2i", 0.3346, 0.4719, 0.6647], ["C", "2i", 0.3599, 0.1901, 0.8175], ["C", "2i", 0.3654, 0.4715, 0.1953], ["C", "2i", 0.4376, 0.4362, 0.744], ["C", "2i", 0.4503, 0.2893, 0.8205], ["C", "2i", 0.4775, 0.4488, 0.2564], ["Bi", "2i", 0.0812, 0.0422, 0.7582], ["Br", "2i", 0.0534, 0.7502, 0.4162], ["Br", "2i", 0.2061, 0.8257, 0.978], ["Br", "2i", 0.3334, 0.8928, 0.5422]], "relaxed_in": "r²SCAN+rVV10", "starting_structure": "a measured one from the Crystallography Open Database"}, "ground_state": {"method": "r²SCAN+rVV10", "program": "dft", "energy_above_hull_meV_per_atom": 207, "magnetic_order": "none"}, "notes_on_the_results": {"notes": ["The remaining notes are on the crystal's structure and ground state.", "Spin–orbit coupling narrows the gap in r²SCAN+rVV10 little, if at all. In our tests on such compounds of Pb, Bi or Po, that gap was typically 20 to 30% narrower than HSE06's, which may itself be too wide."], "on_the_method": {"known_error": "We have no test on bands as narrow as its electrons' and holes', whose masses depend strongly on the functional, and whose real carriers often hop as small polarons."}}, "run_times": {"this_property": ["r²SCAN+rVV10 single point with band energies, 6 runs (56 atoms, 18 k-points): from 10 s (bands at 1 k-point) to 68 s (bands at 320 k-points) on 16 vCPUs (AMD EPYC), summing to 4.2 min.", "BoltzTraP2, band interpolation and Boltzmann transport (56 atoms, 7 bands, 391 irreducible k-points): 5 s on 4 vCPUs (AMD EPYC).", "Together these used 68 vCPU-minutes."]}}